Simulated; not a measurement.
{"formula": "In2CrGeSe6", "space_group": "C2/c", "property": "orbital make-up of the electronic states", "method": {"name": "r²SCAN+rVV10, with Löwdin's projections of the states", "program": "our DFT code", "known_error": "In our tests on 61 crystals, our DFT code and VASP agreed within 0.05 eV on a centre and 1 point on a share nine times in ten, but another choice of orbitals often changes a share by 10 to 60% of itself, and typically moves a centre by 0.1 eV, or by 0.3 for an early metal's d and 0.7 for a metal's p."}, "notes": ["Our DFT code projects the states on free atoms' orbitals, made orthogonal by Löwdin's method, and our own script averages over energy, so counts and shares are approximate.", "A shell's centre is the mean energy of the middle 80% of its filled states, over all its element's atoms, and its marks are the means around their 10% and 90% points. Its count includes its share of the bonds, so a formally empty shell has one too.", "Energies are from the valence-band top, and states are counted down to −17 eV. A shell may have gaps between its marks, so its centre is a mean and needn't be a level. Weight in a distant band can pull a mark far out, and the centre too.", "The shares of the highest filled and the lowest empty state are means over any states that are degenerate with them. Those within 0.3 eV can differ, since a flatter band nearby can outweigh that state.", "The rest of the states lies in shells that aren't named, such as most elements' outer s, or in no orbital, as between the atoms. Most metals' empty p shells aren't projected on, so their neighbours' counts and shares take in part of that weight.", "These states are calculated without spin–orbit coupling, which would split In 5p and Se 4p.", "The remaining notes are on the crystal's structure and ground state.", "r²SCAN+rVV10 can choose the wrong magnetic order, or give one to a crystal that really has none."], "caution": "The crystal's structure or ground state is in some doubt; see the notes after the results.", "structure": {"cell": {"a": 12.693, "b": 11.768, "c": 6.729, "beta": 100.36}, "sites": [["In", "8f", 0.1787, 0.0964, 0.2785], ["Cr", "4e", 0, 0.4156, 0.25], ["Ge", "4e", 0, 0.7393, 0.25], ["Se", "8f", 0.1054, 0.4236, 0.6099], ["Se", "8f", 0.1256, 0.2873, 0.1032], ["Se", "8f", 0.128, 0.1003, 0.6293]], "relaxed_in": "r²SCAN+rVV10", "starting_structure": "a calculated one from the Alexandria database"}, "values": {"filled_shells": {"In 5s": {"electrons_per_atom": 1.0, "centre_eV": -6.56, "lower_mark_eV": -13.1, "upper_mark_eV": -3.5}, "In 5p": {"electrons_per_atom": 1.6, "centre_eV": null, "lower_mark_eV": null, "upper_mark_eV": -1.8}, "Cr 3d": {"electrons_per_atom": 4.7, "centre_eV": -2.59, "lower_mark_eV": -4.9, "upper_mark_eV": -1.4}, "Ge 4s": {"electrons_per_atom": 1.6, "centre_eV": -7.6, "lower_mark_eV": -12.8, "upper_mark_eV": -0.6}, "Ge 4p": {"electrons_per_atom": 2.1, "centre_eV": null, "lower_mark_eV": null, "upper_mark_eV": -2.1}, "Se 4p": {"electrons_per_atom": 4.5, "centre_eV": -2.97, "lower_mark_eV": -5.8, "upper_mark_eV": -1.0}}, "shares_within_0.3_eV_of_the_valence_band_top_percent": {"Se 4p": 61, "Ge 4s": 18, "Cr 3d": 10, "In 5p": 5, "In 5s": 1, "Ge 4p": 1, "the rest": 5}, "shares_within_0.3_eV_of_the_conduction_band_bottom_percent": {"Se 4p": 54, "Ge 4s": 16, "Cr 3d": 12, "In 5p": 6, "In 5s": 3, "Ge 4p": 2, "the rest": 6}, "shares_of_the_highest_filled_state_percent": {"Se 4p": 61, "Ge 4s": 19, "Cr 3d": 8, "In 5p": 6, "In 5s": 1, "Ge 4p": 1, "the rest": 4}, "shares_of_the_lowest_empty_state_percent": {"Se 4p": 57, "Ge 4s": 16, "Cr 3d": 8, "In 5p": 6, "In 5s": 4, "Ge 4p": 2, "the rest": 7}}, "ground_state": {"method": "r²SCAN+rVV10", "program": "our DFT code", "energy_above_hull_meV_per_atom": 119, "magnetic_order": "antiferromagnetic"}, "notes_on_the_results": {"notes": ["Part of In 5p lies far down, among the s bands, which pull its lower mark down to −13.4 eV, and can pull its centre too, which comes out at −5.78 eV, so neither is given as a value.", "Part of Ge 4p lies far down, among the s bands, which pull its lower mark down to −13.3 eV, and can pull its centre too, which comes out at −5.34 eV, so neither is given as a value.", "The remaining notes are on the crystal's structure and ground state.", "Calculated moments can open a gap as narrow as this crystal's in one that is really a metal, as r²SCAN's do in TaSe₂, though a real gap may also be wider."]}, "run_times": {"this_property": ["Our DFT code, r²SCAN+rVV10 single point with density of states (40 atoms, 60 k-points, 252-point k-mesh for the density of states, spin-polarised): 24 min on 16 vCPUs (Intel Xeon)."]}}